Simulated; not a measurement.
{"material": "amorphous SiO₂/largely crystalline HfO₂ with an oxide layer of 75% Ho and 25% U", "family": "dipole layers between amorphous silica and largely crystalline hafnia", "design": {"dopant": "U", "codopant": "Ho", "share": 75}, "added_cations_1e14_per_cm2": {"Ho": 5.44, "U": 1.81}, "method": "Learned potentials made this structure. NEP89 quenched the two films, and PET-MAD relaxed them, and then, with every mass set to 25 u, melted the middle of the stack at 5000 K, held it at 3200 K for 4.5 ps, cooled it to 1400 K in 9 ps and then to 100 K, and relaxed it. r²SCAN in our DFT code at 500 eV (PAW, Γ point, dipole correction) then relaxed it for up to 12 steps, towards 0.12 eV/Å. Atoms tagged 0 stayed where the potentials put them, and those tagged 2 moved as one body. The undoped stacks' and crystalline oxides' values were calculated beforehand in our DFT code, with the same PAW files. A threshold shift is the vacuum step of a blank, which is the same stack with a layer of HfO₂, less this stack's. The learned potential is poor for open 4f shells, so it melted Y in place of Ho, and only the DFT relaxation tells the two apart. There Ho is trivalent, with its 4f electrons held in the core, so their levels are left out of the gap.", "check_against_measurements": "This method missed its check: for six elements, differences between mean shifts were 0.32 V off, where 0.25 was allowed and predicting no change gives 0.44. That supports a large change's direction, and not its size. The other quantities are unchecked. No measured shift was compared for Ho. No measured shift was compared for U.", "limits": "There is no silicon channel, gate metal or fixed charge, and the layer was put at the interface by hand. The potentials have no explicit long-range electrostatics. PET-MAD's energies favour large dipoles more than r²SCAN's do, so it probably exaggerates differences between layers. The slab's free faces can set its gap. The melt's height is fixed by an assumed volume for each oxide, which the added thickness mostly repeats.", "note": "This is one small glass. Its step scatters from glass to glass by 0.6 to 1.2 V, depending on the layer, so only the mean of many is a prediction. A state's shares are as our DFT code divides it among the atoms, and another division would give other shares.", "caution": "Some of these results are doubtful; see the notes after them.", "zero_of_the_shifts": "The blank only adds HfO₂ to HfO₂, which should shift nothing, yet its vacuum step lies 0.26 ± 0.05 V from that of the stack with no layer, for an unknown cause. So the zero of these shifts is unsure by about that much, and those from the blank were mostly more negative than the measured ones. This layer's mean shift is negative from the blank and positive from the stack with no layer, so the calculation doesn't show which way it moves a threshold.", "threshold_shift_of_all_cells_V": {"mean": -0.225, "standard_error": 0.073, "cells": 126, "mean_from_the_stack_with_no_layer": 0.042}, "r2SCAN": {"vacuum_step_hafnia_less_silica_eV": -0.879, "slab_gap_eV": 1.884, "highest_filled_state_shares": {"O": 0.93, "Si": 0.02, "Hf": 0.02, "Ho": 0.02, "U": 0.02}, "lowest_empty_state_shares": {"O": 0.09, "Si": 0.0, "Hf": 0.0, "Ho": 0.0, "U": 0.91}, "threshold_shift_V": -0.147, "largest_force_left_eV_per_angstrom": 0.199, "dopants": {"Ho": {"effective_coordination_number": 5.28, "oxygen_bond_angstrom": 2.249, "share_of_its_oxygens_on_Si": 0.28, "share_of_its_oxygens_on_Hf": 0.56}, "U": {"effective_coordination_number": 5.13, "oxygen_bond_angstrom": 2.035, "share_of_its_oxygens_on_Si": 0.5, "share_of_its_oxygens_on_Hf": 0.0}}, "Si_O_Si_bridges": 43, "oxygens_on_one_Si": 11, "O_O_bonds": 0}, "structure_from_the_learned_potentials": {"cell_angstrom": [10.5, 10.5, 30.0], "elements": "O Si O Si O O O O O O Si O Si O O O O Si O Si O O O Si O O Si O O O O Si Si Si O O Si O Si O O O O O O O Si Si Si O Si O Si Si O Si O O O O Si O Si Si O O O O O O Si O O Hf O O O O O O O Hf O O Hf O O Hf Hf Hf Hf O O O O O Hf O O O O O Hf O Hf Hf Hf O Hf O Hf Hf O O O Hf O Hf Hf O O O O Hf O O O O O O Hf O O Hf O O Hf O O Hf Hf O O O O Ho O Ho O Ho O Ho O Ho U O O O O O O O Ho O O O U", "tags": "10001100010110110101101110011001111100011100111000100111100001000000010011211212221112221112221121211221212112211211211221221222211222112112221111111111111111111111111", "positions_angstrom": [[1.572, 3.647, 10.002], [8.499, 0.38, 6.669], [6.005, 5.307, 8.262], [9.253, 5.872, 7.204], [7.058, 8.771, 12.021], [6.957, 3.607, 10.138], [2.183, 1.842, 8.45], [8.112, 10.235, 8.113], [0.698, 2.908, 6.53], [6.35, 8.94, 9.486], [9.8, 2.844, 7.377], [10.095, 7.239, 11.085], [1.015, 2.168, 9.555], [5.594, 0.103, 7.643], [4.851, 5.449, 13.159], [9.388, 10.126, 12.126], [1.512, 9.627, 8.119], [6.468, 7.976, 10.752], [10.091, 1.973, 8.713], [9.045, 6.49, 10.068], [4.357, 4.042, 9.976], [7.318, 10.379, 5.657], [6.592, 0.977, 10.029], [2.916, 4.218, 10.746], [8.689, 8.374, 14.079], [7.854, 5.862, 6.372], [1.434, 7.113, 6.355], [8.998, 1.45, 16.145], [2.83, 8.328, 10.074], [1.994, 0.681, 6.09], [9.397, 4.352, 7.743], [2.66, 8.554, 17.009], [9.942, 1.143, 11.906], [10.142, 5.868, 12.148], [2.354, 7.751, 18.456], [3.154, 7.719, 12.684], [5.011, 2.874, 6.454], [5.503, 6.865, 6.154], [4.252, 7.87, 6.162], [2.748, 5.828, 10.893], [0.246, 6.761, 13.528], [0.721, 1.245, 10.861], [9.069, 6.907, 8.468], [4.816, 9.271, 5.446], [7.461, 6.705, 10.506], [0.475, 4.488, 12.693], [7.114, 2.164, 11.018], [2.5, 8.381, 8.51], [2.096, 2.129, 6.846], [8.59, 2.023, 6.647], [3.426, 7.285, 11.174], [5.71, 4.23, 5.873], [5.738, 3.947, 9.138], [9.279, 6.88, 14.226], [0.554, 3.181, 15.602], [8.17, 9.467, 12.993], [9.415, 5.042, 10.748], [1.685, 7.072, 7.975], [0.053, 6.23, 6.236], [9.991, 10.393, 6.363], [1.025, 9.971, 6.589], [2.996, 3.404, 12.14], [6.66, 10.376, 8.825], [6.28, 5.552, 6.661], [3.852, 8.416, 7.629], [5.303, 1.534, 5.572], [3.381, 3.003, 6.42], [5.571, 2.79, 7.999], [1.128, 8.597, 5.76], [8.693, 1.99, 11.293], [5.718, 0.02, 6.02], [2.946, 6.941, 5.669], [1.221, 5.318, 20.918], [6.32, 1.749, 20.419], [6.433, 9.247, 22.734], [6.631, 0.54, 18.9], [6.339, 2.626, 12.344], [6.43, 4.001, 22.735], [8.877, 6.153, 15.58], [8.183, 3.674, 24.546], [8.183, 8.926, 24.547], [4.681, 5.115, 23.029], [2.878, 2.001, 14.594], [1.044, 0.08, 20.911], [9.924, 1.468, 20.463], [9.932, 9.249, 22.731], [1.189, 1.232, 24.494], [8.181, 10.364, 23.021], [10.09, 6.633, 20.445], [2.863, 1.385, 20.363], [1.207, 3.935, 19.26], [9.935, 1.274, 22.54], [4.683, 1.232, 24.493], [2.929, 4.002, 22.736], [2.49, 7.528, 15.743], [10.453, 1.794, 13.289], [4.683, 10.362, 23.022], [9.701, 8.188, 19.257], [1.18, 3.672, 24.554], [2.879, 5.097, 18.895], [7.447, 0.085, 13.876], [6.432, 6.525, 22.544], [2.931, 7.778, 24.125], [6.91, 8.366, 19.714], [2.931, 2.526, 24.121], [2.904, 6.627, 20.313], [9.932, 2.528, 24.122], [4.752, 0.31, 20.919], [1.092, 9.278, 19.26], [1.177, 8.926, 24.548], [1.182, 5.113, 23.028], [8.228, 9.619, 18.956], [8.355, 0.072, 20.872], [2.934, 1.279, 22.534], [6.512, 3.401, 19.209], [6.206, 6.68, 20.427], [4.678, 3.672, 24.549], [7.397, 0.352, 15.834], [4.764, 4.268, 18.668], [9.935, 3.998, 22.735], [8.175, 1.236, 24.491], [1.273, 7.831, 20.721], [1.188, 6.485, 24.497], [1.181, 10.365, 23.02], [4.488, 7.83, 20.351], [2.936, 6.528, 22.541], [2.93, 9.253, 22.739], [9.931, 6.524, 22.544], [8.184, 6.484, 24.499], [4.953, 4.336, 16.689], [8.421, 4.07, 19.136], [6.43, 1.275, 22.535], [4.683, 8.922, 24.547], [6.433, 7.776, 24.126], [9.994, 2.786, 18.741], [6.059, 5.903, 18.576], [9.932, 7.781, 24.123], [8.155, 5.636, 20.704], [4.657, 5.316, 20.84], [6.43, 2.527, 24.119], [8.184, 5.114, 23.026], [4.682, 6.482, 24.503], [8.285, 2.664, 20.692], [7.625, 9.332, 17.086], [6.915, 4.268, 14.557], [6.752, 5.82, 16.386], [5.371, 7.096, 15.231], [8.872, 3.553, 15.397], [1.18, 2.65, 20.794], [0.613, 1.351, 17.027], [10.14, 5.313, 18.95], [6.765, 4.829, 12.394], [4.387, 2.621, 19.945], [4.943, 9.521, 18.985], [3.704, 6.541, 14.392], [2.107, 2.338, 18.394], [2.871, 10.303, 19.206], [2.871, 4.677, 14.671], [5.056, 7.23, 10.981], [10.076, 0.218, 18.761], [8.627, 5.892, 13.0], [8.062, 4.216, 17.212], [4.988, 3.087, 14.872], [4.147, 9.117, 17.04], [5.938, 1.574, 15.935], [1.408, 9.646, 17.091], [1.615, 3.186, 13.774]]}, "structure_after_r2SCAN": {"cell_angstrom": [10.5, 10.5, 30.0], "elements": "O Si O Si O O O O O O Si O Si O O O O Si O Si O O O Si O O Si O O O O Si Si Si O O Si O Si O O O O O O O Si Si Si O Si O Si Si O Si O O O O Si O Si Si O O O O O O Si O O Hf O O O O O O O Hf O O Hf O O Hf Hf Hf Hf O O O O O Hf O O O O O Hf O Hf Hf Hf O Hf O Hf Hf O O O Hf O Hf Hf O O O O Hf O O O O O O Hf O O Hf O O Hf O O Hf Hf O O O O Ho O Ho O Ho O Ho O Ho U O O O O O O O Ho O O O U", "tags": "10001100010110110101101110011001111100011100111000100111100001000000010011211212221112221112221121211221212112211211211221221222211222112112221111111111111111111111111", "positions_angstrom": [[1.572, 3.647, 9.991], [8.499, 0.38, 6.669], [6.005, 5.307, 8.262], [9.253, 5.872, 7.204], [7.031, 8.746, 12.008], [6.955, 3.608, 10.145], [2.183, 1.842, 8.45], [8.112, 10.235, 8.113], [0.698, 2.908, 6.53], [6.315, 8.943, 9.478], [9.8, 2.844, 7.377], [10.135, 7.21, 10.998], [1.014, 2.169, 9.542], [5.594, 0.103, 7.643], [4.855, 5.289, 13.19], [9.375, 10.098, 11.993], [1.512, 9.627, 8.119], [6.442, 7.969, 10.73], [10.091, 1.973, 8.713], [9.032, 6.487, 10.037], [4.359, 4.052, 9.963], [7.318, 10.379, 5.657], [6.628, 0.977, 10.051], [2.921, 4.219, 10.724], [8.75, 8.44, 14.006], [7.854, 5.862, 6.372], [1.434, 7.113, 6.355], [8.99, 1.653, 15.985], [2.851, 8.308, 10.075], [1.994, 0.681, 6.09], [9.397, 4.352, 7.743], [2.712, 8.84, 16.792], [9.961, 1.113, 11.885], [10.131, 5.866, 12.073], [2.379, 8.054, 18.236], [3.211, 7.667, 12.708], [5.011, 2.874, 6.454], [5.503, 6.865, 6.154], [4.252, 7.87, 6.162], [2.734, 5.817, 10.879], [0.279, 6.745, 13.415], [0.721, 1.234, 10.828], [9.069, 6.907, 8.468], [4.816, 9.271, 5.446], [7.453, 6.718, 10.474], [0.379, 4.428, 12.547], [7.119, 2.179, 11.049], [2.5, 8.381, 8.51], [2.096, 2.129, 6.846], [8.59, 2.023, 6.647], [3.427, 7.26, 11.186], [5.71, 4.23, 5.873], [5.738, 3.947, 9.138], [9.342, 6.944, 14.126], [0.506, 3.387, 15.427], [8.171, 9.486, 12.907], [9.336, 5.032, 10.704], [1.685, 7.072, 7.975], [0.053, 6.23, 6.236], [9.991, 10.393, 6.363], [1.025, 9.971, 6.589], [3.031, 3.389, 12.114], [6.66, 10.376, 8.825], [6.28, 5.552, 6.661], [3.852, 8.416, 7.629], [5.303, 1.534, 5.572], [3.381, 3.003, 6.42], [5.571, 2.79, 7.999], [1.128, 8.597, 5.76], [8.693, 2.027, 11.386], [5.718, 0.02, 6.02], [2.946, 6.941, 5.669], [1.218, 5.657, 20.611], [6.265, 2.149, 20.151], [6.426, 9.618, 22.452], [6.659, 0.923, 18.664], [6.301, 2.695, 12.348], [6.424, 4.371, 22.453], [8.943, 6.242, 15.495], [8.177, 4.045, 24.264], [8.176, 9.296, 24.265], [4.674, 5.485, 22.747], [2.905, 2.284, 14.645], [1.048, 0.428, 20.625], [9.929, 1.79, 20.181], [9.925, 9.619, 22.448], [1.183, 1.603, 24.212], [8.175, 10.734, 22.739], [10.092, 6.962, 20.172], [2.854, 1.712, 20.065], [1.18, 4.249, 18.959], [9.928, 1.644, 22.258], [4.677, 1.603, 24.211], [2.922, 4.372, 22.454], [2.557, 7.724, 15.612], [10.567, 1.665, 13.276], [4.677, 10.733, 22.74], [9.71, 8.501, 18.981], [1.173, 4.043, 24.272], [2.874, 5.4, 18.588], [7.467, 0.158, 13.731], [6.426, 6.895, 22.262], [2.925, 8.149, 23.843], [6.912, 8.696, 19.524], [2.925, 2.896, 23.839], [2.907, 6.958, 20.042], [9.926, 2.898, 23.84], [4.737, 0.709, 20.634], [1.1, 9.584, 19.021], [1.171, 9.296, 24.266], [1.175, 5.483, 22.746], [8.233, 9.923, 18.754], [8.404, 0.373, 20.607], [2.928, 1.649, 22.251], [6.43, 3.974, 19.209], [6.178, 6.982, 20.13], [4.671, 4.043, 24.267], [7.399, 0.564, 15.664], [4.725, 4.622, 18.3], [9.928, 4.368, 22.453], [8.168, 1.606, 24.209], [1.266, 8.167, 20.475], [1.182, 6.855, 24.215], [1.174, 10.735, 22.738], [4.491, 8.176, 20.092], [2.93, 6.899, 22.259], [2.924, 9.623, 22.457], [9.925, 6.895, 22.262], [8.177, 6.855, 24.217], [4.84, 4.79, 16.211], [8.406, 4.398, 18.964], [6.424, 1.645, 22.253], [4.677, 9.292, 24.265], [6.426, 8.147, 23.844], [9.962, 3.102, 18.453], [5.94, 6.314, 18.208], [9.926, 8.151, 23.841], [8.151, 5.992, 20.435], [4.605, 5.664, 20.544], [6.423, 2.898, 23.837], [8.177, 5.485, 22.744], [4.676, 6.852, 24.221], [8.27, 2.963, 20.42], [7.549, 9.558, 16.912], [7.013, 4.432, 14.39], [6.778, 6.121, 16.142], [5.445, 7.386, 14.883], [8.82, 3.771, 15.396], [1.174, 3.001, 20.507], [0.631, 1.558, 16.799], [10.106, 5.626, 18.678], [6.783, 4.945, 12.278], [4.348, 2.928, 19.481], [4.972, 9.859, 18.765], [3.787, 6.52, 14.457], [2.045, 2.607, 18.116], [2.887, 10.599, 18.957], [2.462, 5.074, 14.381], [5.065, 7.162, 10.97], [10.09, 0.517, 18.493], [8.621, 5.989, 12.921], [7.839, 4.458, 17.086], [5.098, 3.212, 14.485], [4.195, 9.413, 16.826], [6.013, 1.871, 15.746], [1.453, 9.921, 16.836], [1.564, 3.239, 13.667]]}, "notes_on_the_results": {"known_limit": "Where our DFT code holds a lanthanide's 4f shell in the core, it uses pslibrary's PAW files with an added f projector. That projector was set by agreement with VASP, so a repeat in VASP isn't wholly independent. "}, "run_times": ["melt and quench of 2 cells with the learned potential PET-MAD, 64 runs (167 atoms): 2,405 to 5,706 s each on 4 vCPUs (AMD EPYC, Intel Xeon).", "r²SCAN relaxation in our DFT code, 128 runs (167 atoms): 357 to 2,439 s each on 16 vCPUs (AMD EPYC, Intel Xeon).", "HSE06 single point in our DFT code, 4 runs (167 atoms): 671 to 1,507 s each on 16 vCPUs (AMD EPYC, Intel Xeon)."]}